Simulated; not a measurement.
{"formula": "Sr2P6O17", "space_group": "P2_1", "property": "point defect", "of": {"defect": "F on O's site", "site": ["O", "2a", 0.2269, 0.979, 0.0359]}, "method": {"name": "DD-RSH-CAM supercell at one k-point, with the atoms held where r²SCAN left them after a search in PBEsol, and corrected for its size", "program": "VASP 6.6.1, with our DFT code for the band gap and the permittivities, and pydefect 0.10.1 for the correction", "known_error": "Seventeen donors' levels were 0.19 eV from measured ones on average, but the six deeper than 0.1 eV were 0.4 off and the worst 1.7."}, "notes": ["Charges from +1 to −1 were calculated, in a supercell of 100 atoms whose images lie 8.7 Å apart. There, at one mean-value k-point, away from Γ, VASP relaxed 13 defect structures with PBEsol, and then, with r²SCAN, the best at each charge that the defect held. A relaxation stops, often at its first step in the second functional, once it is predicted to gain under 4 meV more in the first or 8 meV in the second, and that gain is counted. One that runs out of steps may have up to 50 meV left. The size correction (after Kumagai and Oba) uses a static permittivity of 5.6 to 7.1 by axis. Of three sites it is on the one that is lowest at a charge of +1, by 0.02 and 1.52 eV in PBEsol. Its other charges were started only there, and on another site its levels may differ. Of the 17 sites that O has, only three were calculated.", "The exact exchange is cut off at 6.8 Å, the radius of a sphere of the supercell's volume, but the nearest images lie only 8.7 Å apart. A bond's or an ion's electrons spread over an Å or two, so they partly exchange with their own copies, which lowers the valence band, and can put a level in DD-RSH-CAM too high in the gap by perhaps 0.2 eV.", "The remaining notes are on the crystal's structure and ground state.", "The gap in r²SCAN is typically 20 to 30% too narrow, by our tests."], "caution": "Some of these results are doubtful; see the notes after them.", "structure": {"cell": {"a": 7.189, "b": 13.318, "c": 7.204, "beta": 105.33}, "sites": [["Sr", "2a", 0.19, 0, 0.3784], ["Sr", "2a", 0.2155, 0.7143, 0.6716], ["P", "2a", 0.0134, 0.7799, 0.1016], ["P", "2a", 0.2425, 0.4595, 0.0228], ["P", "2a", 0.2592, 0.4911, 0.4466], ["P", "2a", 0.318, 0.2695, 0.4985], ["P", "2a", 0.3243, 0.9666, 0.8817], ["P", "2a", 0.34, 0.1811, 0.8839], ["O", "2a", 0.079, 0.8212, 0.3], ["O", "2a", 0.0946, 0.552, 0.4727], ["O", "2a", 0.1238, 0.1846, 0.8908], ["O", "2a", 0.1443, 0.5239, 0.8617], ["O", "2a", 0.1464, 0.7505, 0.9882], ["O", "2a", 0.1521, 0.3537, 0.031], ["O", "2a", 0.1693, 0.1924, 0.4134], ["O", "2a", 0.2064, 0.3754, 0.4618], ["O", "2a", 0.2269, 0.979, 0.0359], ["O", "2a", 0.2553, 0.5065, 0.2223], ["O", "2a", 0.2469, 0.9033, 0.7091], ["O", "2a", 0.3517, 0.076, 0.7856], ["O", "2a", 0.3634, 0.2614, 0.7338], ["O", "2a", 0.4564, 0.5155, 0.5623], ["O", "2a", 0.455, 0.435, 0.0198], ["O", "2a", 0.479, 0.1921, 0.0709], ["O", "2a", 0.4942, 0.7748, 0.5459]], "relaxed_in": "r²SCAN", "starting_structure": "a measured one from the Crystallography Open Database"}, "values": {"stable_charges": null, "transition_levels": null}, "ground_state": {"method": "r²SCAN", "program": "our DFT code", "energy_above_hull_meV_per_atom": 0, "magnetic_order": "none"}, "notes_on_the_results": {"notes": ["VASP then ran DD-RSH-CAM on three of the defect's structures and on the perfect cell, with the atoms held. Those are the states that were stable in r²SCAN or might become so, and the hybrid hasn't tested any other charge. The valence-band top is the perfect cell's highest level, moved by r²SCAN's step from its k-point to the true top, and the gap of 10.4 eV is DD-RSH-CAM's by our DFT code. DD-RSH-CAM's share of exact exchange falls from 100% at short range to 40% at long range, which is the inverse of the crystal's electronic permittivity, and is half way between at 0.3 Å.", "Its levels in DD-RSH-CAM aren't settled, since the exact exchange reaches too far for a supercell of this shape.", "Counting from the valence-band top, the study from r²SCAN's energies, in HSE06's gap of 7.5 eV, has (+1/−1) at 4.23 eV. That puts (+1/−1) 3.25 eV below HSE06's conduction-band bottom.", "These further numbers aren't settled. By DD-RSH-CAM's own states, at +1, 0 and −1, (+1/−1) lies 3.82 eV below the conduction-band bottom."]}, "run_times": {"this_property": ["Our DFT code, r²SCAN DFPT permittivity and Born charges with their ground state (50 atoms, 20 k-points, further k-points of its own for the field's response): 73 s on 16 vCPUs (Intel Xeon).", "Our DFT code, RPA@r²SCAN dielectric matrix at one q-point with its ground state (50 atoms, 2 k-points, 2,775 empty bands, 100 eV screening cutoff): 2.5 min on 16 vCPUs (AMD EPYC).", "Our DFT code, DD-RSH-CAM single point (50 atoms, 12 k-points): 6.5 min on 32 vCPUs (Intel Xeon).", "Our DFT code, DD-RSH-CAM's screened stand-in single point with band energies (50 atoms, 12 k-points, bands at 1 k-point): 5.1 min on 32 vCPUs (Intel Xeon).", "Our DFT code, r²SCAN single point (50 atoms, 20 k-points): 15 s on 16 vCPUs (AMD EPYC).", "Our DFT code, HSE06 single point with band energies (50 atoms, 12 k-points, bands at 1 k-point): 4.1 min on 32 vCPUs (AMD EPYC).", "Our DFT code, r²SCAN single point with band energies (50 atoms, 32 k-points, bands at 4 k-points): 25 s on 16 vCPUs (AMD EPYC).", "Our DFT code, r²SCAN DFPT Γ-point phonons, permittivity and Born charges with their ground state (50 atoms, 20 k-points, further k-points of its own for the field's response): 7.2 min on 16 vCPUs (AMD EPYC).", "pydefect, finite-size charge corrections, 14 runs: 2 to 4 s each on 4 vCPUs, summing to 37 s.", "Its runs, timed or not, include those on the perfect crystal, and the semilocal search for the defect's structures."]}}